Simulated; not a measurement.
{"formula": "LiCdCl3", "space_group": "P2_1/m", "property": "refractive index and optical absorption", "method": {"name": "r²SCAN+rVV10 by independent particles, moved to HSE06's gap, without excitons, local fields, phonons or spin–orbit coupling", "program": "dft", "known_error": "In our tests on 54 crystals with direct gaps over 1.2 eV, it missed the refractive index measured below the gap by 3% on average, while Abbe numbers were about a quarter too high, and absorption near the edge was often only half the measured."}, "notes": ["The onsets rest on HSE06's gap, which is too narrow in such halides, and leave out excitons, which lower a real edge and so take back part of that error. In our tests on five, that gap lay from 1.5 eV under the measured edge of absorption to 0.3 above it.", "The remaining notes are on the crystal's structure and ground state.", "The gap of a halide in r²SCAN+rVV10 is typically 25 to 35% too narrow, by our tests."], "caution": "The crystal's structure or ground state is in some doubt; see the notes after the results.", "values": {"refractive_index_at_long_wavelengths": 1.79, "electronic_permittivity": 3.2, "refractive_index_at_589_nm": 1.82, "refractive_index_at_589_nm_by_polarisation": {"at 21° from a": 1.8, "along b": 1.83, "at 29° from c": 1.83}, "birefringence_at_long_wavelengths": 0.029, "birefringence_at_589_nm": 0.032, "abbe_number": 40, "onset_of_direct_absorption_at_1_per_μm_eV": 5.41, "onset_above_band_gap_eV": 0.2, "onset_of_direct_absorption_at_10_per_μm_eV": 6.03, "direct_absorption_at_589_nm_per_μm": 0, "efficiency_of_an_ideal_solar_cell_0.5_μm_thick_by_direct_absorption_percent": 0.0}, "structure": {"cell": {"a": 6.249, "b": 3.852, "c": 9.212, "beta": 98.45}, "sites": [["Li", "2e", 0.1885, 0.25, 0.4444], ["Cd", "2e", 0.3653, 0.25, 0.8308], ["Cl", "2e", -0.0063, 0.25, 0.6617], ["Cl", "2e", 0.5227, 0.25, 0.3409], ["Cl", "2e", 0.7447, 0.25, -0.0007]], "relaxed_in": "r²SCAN+rVV10", "starting_structure": "a calculated one from the Alexandria database"}, "ground_state": {"method": "r²SCAN+rVV10", "program": "dft", "energy_above_hull_meV_per_atom": 19, "magnetic_order": "none"}, "notes_on_the_results": {"notes": ["Every transition is moved up by 0.80 eV, which makes the least direct gap 5.21 eV, as in HSE06. That is also its band gap.", "The transition across r²SCAN+rVV10's least direct gap, at Γ, is weak: its Kane energy 2|p|²/m is 0.41 eV, as a mean over polarisations. The first transition at that point whose mean Kane energy is 1 eV or more lies 0.16 eV higher.", "Some polarisation reaches 1 per μm at 5.34 eV, and at 5.54 eV all of them do, a spread of 0.20 eV. The first polarisation lies at 34° from a and the last along b, 90° apart.", "Up to 12 eV, the mean ε₂, smoothed by 0.1 eV, has a peak of 5.2 at 8.9 eV.", "The remaining notes are on the crystal's structure and ground state.", "The crystal's relaxation moved far from the starting structure."]}, "run_times": {"this_property": ["HSE06 single point with band energies (10 atoms, 30 k-points, bands at 8 k-points): 20 s on 16 vCPUs (Intel Xeon).", "r²SCAN+rVV10 single point with independent-particle optics (10 atoms, 72 k-points, 86 bands, k·p interpolation between the k-points): 55 s on 4 vCPUs (Intel Xeon).", "r²SCAN+rVV10 single point with independent-particle optics (10 atoms, 72 k-points, 1 k-point for the optics, 22 empty bands): 23 s on 4 vCPUs (Intel Xeon).", "Together these used 11 vCPU-minutes."]}}